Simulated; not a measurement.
{"formula": "Sr5Ir6O18", "space_group": "Im-3", "property": "plasma frequency and Fermi velocity", "method": {"name": "r²SCAN", "program": "The DFT code and BoltzTraP2 26.3.1", "known_error": "In our tests on 28 metals, its plasma frequencies missed the measured ones by 13% in the median and were mostly too high, most of all in the magnets Fe and FeSn, at 1.7 and 2.6 times the measured."}, "notes": ["BoltzTraP2 interpolated the bands from 533 irreducible k-points. The sums over the Fermi surface are at 300 K, without spin–orbit coupling. The plasma frequency is Drude's, unscreened. All electrons are taken to have one mean free path λ, which isn't calculated. Correlations that make electrons heavier are left out."], "caution": "The crystal's structure or ground state is in some doubt; see the notes after the results.", "structure": {"cell": {"a": 9.296}, "sites": [["Sr", "2a", 0, 0, 0], ["Sr", "8c", 0.25, 0.25, 0.25], ["Ir", "12e", 0.1557, 0, 0.5], ["O", "12d", 0.3464, 0, 0], ["O", "24g", 0, 0.3359, 0.2896]], "relaxed_in": "r²SCAN", "starting_structure": "a calculated one from the Materials Project"}, "values": {"plasma_frequency_eV": 0.87, "rms_fermi_velocity_1e5_m_per_s": 1.02, "resistivity_times_mean_free_path_1e-16_ohm_m2": 69.1}, "ground_state": {"method": "r²SCAN", "program": "dft", "energy_above_hull_meV_per_atom": 148, "magnetic_order": "none"}, "notes_on_the_results": {"notes": ["On their own k-mesh, these sums have 0.39 states per eV and atom at the Fermi level.", "The remaining notes are on the crystal's structure and ground state.", "Started from a learned potential's guess instead, DFT relaxes the crystal into another form, with space group C2/m and 13.58 Å³ per atom, which is 33 meV per atom lower, and which the energy above the hull doesn't count.", "Another structure of this formula, one from the Materials Project in space group Im-3 too, with much the same sites but 2% smaller in volume, lies 18 meV per atom below the crystal.", "Spin–orbit coupling takes the ground state's density of states at the Fermi level from 0.46 to 0.28 per eV per atom."]}, "run_times": {"this_property": ["r²SCAN single point with band energies, 9 runs (29 atoms, 5×5×5 k-mesh): from 14 s (bands at 18 k-points) to 50 s (bands at 533 k-points) on 16 vCPUs (AMD EPYC), summing to 5.0 min.", "BoltzTraP2, band interpolation and Boltzmann transport, 5 runs (29 atoms, 11 bands): from 3 s (18 irreducible k-points) to 8 s (533 irreducible k-points) on 4 vCPUs (AMD EPYC), summing to 24 s.", "Together these used 81 vCPU-minutes."]}}